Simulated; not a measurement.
{"formula": "La3NiPt", "space_group": "P2_1/m", "property": "electric field gradients and quadrupole couplings", "method": {"name": "r²SCAN", "program": "our DFT code", "known_error": "These runs use our DFT code's usual PAW data, as the ground state did."}, "notes": ["The gradients are for atoms at rest. Vzz is the tensor's principal value of largest size. A coupling is the size of eQVzz/h, for the isotope's tabulated quadrupole moment Q (Stone, IAEA, INDC(NDS)-0833, 2021). A site's number counts its element's sites in the structure's order.", "Spin–orbit coupling is left out, which can move the gradients at and beside Pt. In our tests it moved some heavy elements' by next to nothing, and Bi's in Bi₂Se₃ by over half.", "At La1, La2, La3 and Ni, a coarser mesh of k-points may change the gradient by up to a quarter, or by 0.04 × 10²¹ V/m² where it is small.", "We haven't compared a gradient at Pt with measurement, so the known error doesn't cover it.", "The gradients are those of the magnetic state, whose order, uneven filling of the orbitals or slight distortion can give a site a gradient or an asymmetry that the structure's symmetry forbids. Where it makes a site's atoms differ, the largest is given. An NQR line leaves out the hyperfine field of that order, which would split it."], "caution": "The crystal's structure or ground state is in some doubt; see the notes after the results.", "values": {"sites": {"La1": {"Vzz_1e21_V_per_m2": 7.87, "asymmetry": 0.44, "isotope": "139La", "quadrupole_coupling_size_MHz": 39.2, "highest_NQR_line_MHz": 8.23}, "La2": {"Vzz_1e21_V_per_m2": 9.52, "asymmetry": 0.59, "isotope": "139La", "quadrupole_coupling_size_MHz": 47.4, "highest_NQR_line_MHz": 9.79}, "La3": {"Vzz_1e21_V_per_m2": -10.3, "asymmetry": 0.76, "isotope": "139La", "quadrupole_coupling_size_MHz": 51.2, "highest_NQR_line_MHz": 10.3}, "Ni": {"Vzz_1e21_V_per_m2": 5.77, "asymmetry": 0.25, "isotope": "61Ni", "quadrupole_coupling_size_MHz": 22.6, "highest_NQR_line_MHz": 11.4}, "Pt": {"Vzz_1e21_V_per_m2": -21.0, "asymmetry": 0.15, "Vzz_axis": "along a"}}}, "structure": {"cell": {"a": 8.457, "b": 4.008, "c": 8.404, "beta": 107.92}, "sites": [["La", "2e", 0.0674, 0.25, 0.2485], ["La", "2e", 0.3192, 0.25, 0.9764], ["La", "2e", 0.6444, 0.25, 0.3951], ["Ni", "2e", 0.0692, 0.25, 0.5759], ["Pt", "2e", 0.6439, 0.25, 0.7527]], "relaxed_in": "r²SCAN", "starting_structure": "a calculated one from the Alexandria database"}, "ground_state": {"method": "r²SCAN", "program": "our DFT code", "energy_above_hull_meV_per_atom": 35, "magnetic_order": "ferromagnetic", "kind_of_order_is_decided_in_this_method": false}, "notes_on_the_results": {"notes": ["By Löwdin's projections in our DFT code, Pt's d orbitals hold 8.96 electrons, and dxy + dx²−y² − (dxz + dyz)/2 − dz² is 0.00, with z along the axis of Vzz. These counts move charge from anions to cations, so they compare only between sites with like neighbours, and to about 0.03 electron. A positive imbalance makes Vzz more positive, but uneven p orbitals, which aren't counted, often outweigh it.", "The gradient at Pt is what is left of large parts that cancel.", "The gradient at Ni is less sure than the known error says. In our repeats of gradients over 0.3 × 10²¹ V/m² that passed our other checks, our DFT code's and VASP's sizes differed by over a quarter at 17 of 48 sites of Ni, against 4% of the sites of most other elements.", "The remaining notes are on the crystal's structure and ground state.", "The magnetic order is undecided, since the lowest states are too close to rank with confidence. DFT often gives a metal weak moments that the real one lacks, so this one's may not be real."]}, "run_times": {"this_property": ["Our DFT code, r²SCAN single point with electric field gradients (10 atoms, 1,400 k-points, spin-polarised): 6.3 min on 16 vCPUs (Intel Xeon).", "Our DFT code, r²SCAN single point with electric field gradients on a coarser k-mesh as a check (10 atoms, 704 k-points, spin-polarised): 3.4 min on 16 vCPUs (Intel Xeon).", "Our DFT code, r²SCAN single point (10 atoms, 300 k-points, spin-polarised): 1.8 min on 16 vCPUs (AMD EPYC).", "Together these used 3.1 vCPU-hours."]}}